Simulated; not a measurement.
{"formula": "Sr3Pt2Sn2", "space_group": "Pbcm", "property": "Bader charges", "method": {"name": "r²SCAN, with Bader's analysis of the density", "program": "our DFT code", "known_error": "In our tests on over 100 crystals, our DFT code's and VASP's mean charges of an element differed by 0.01 e in the median, and by about 0.3 e at most, in perchlorates, where our DFT code's match a calculation with all the electrons."}, "notes": ["Sites are numbered by element in the order of the structure's list, and are given only where an element's atoms differ by 0.05 e or more.", "A Bader charge is not an oxidation state: in a salt it's usually smaller, and in an alloy it also counts how the atoms share the space.", "Our own script averages the atoms' charges, and gives any maximum of the density on a bond between two like atoms of a non-metal or metalloid to those atoms.", "Electrons between the atoms, as in an electride, count as an atom's unless the density has a maximum there.", "The values leave out spin–orbit coupling."], "values": {"mean_charges_e": {"Sr": 1.35, "Pt": -1.4, "Sn": -0.62}, "charges_of_unlike_sites_e": {"Sn1": -0.21, "Sn2": -1.03}, "mean_basin_volumes_Å3": {"Sr": 20.5, "Pt": 31.0, "Sn": 34.7}}, "structure": {"cell": {"a": 6.122, "b": 8.852, "c": 14.246}, "sites": [["Sr", "4d", 0.1458, 0.2506, 0.25], ["Sr", "8e", 0.3534, 0.6072, 0.0987], ["Pt", "8e", 0.1154, 0.5331, 0.588], ["Sn", "4c", 0.1343, 0.25, 0], ["Sn", "4d", 0.3393, 0.9036, 0.25]], "relaxed_in": "r²SCAN", "starting_structure": "a calculated one from the Alexandria database"}, "ground_state": {"method": "r²SCAN", "program": "our DFT code", "energy_above_hull_meV_per_atom": 0, "magnetic_order": "none"}, "run_times": {"this_property": ["Our DFT code, r²SCAN single point with Bader charges (28 atoms, 120 k-points): 59 s on 16 vCPUs (Intel Xeon)."]}}